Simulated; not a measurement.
{"formula": "Ga2Te5", "space_group": "Cmc2_1", "property": "doping limits", "method": {"name": "r²SCAN+rVV10 supercells of the charged native defects, at one k-point, corrected for their size, and set against HSE06's band edges", "program": "VASP 6.6.1, with our DFT code for the band edges and the permittivity, and pydefect 0.10.1 for the correction", "known_error": "Where two crystals' limits differed by 0.75 eV or more, the one with the lower value had reached the higher measured carrier density in 26 of 26 p-type pairs, mostly against three oxides, and 36 of 47 n-type ones, and in wide gaps the limits can be too hopeful by 0.7 eV or more."}, "notes": ["A limit is the Fermi level at which the first of these native defects costs nothing, and says nothing of whether a dopant dissolves or is shallow.", "The remaining notes are on the crystal's structure and ground state.", "Without spin–orbit coupling, a narrow gap in r²SCAN+rVV10 of a compound of Sb, Te, Hg or Tl can be too wide as well as too narrow."], "caution": "The crystal's structure or ground state is in some doubt; see the notes after the results.", "structure": {"cell": {"a": 4.163, "b": 16.073, "c": 13.551}, "sites": [["Ga", "4a", 0, 0.0042, 0], ["Ga", "4a", 0, 0.3868, 0.343], ["Te", "4a", 0, 0.014, 0.802], ["Te", "4a", 0, 0.1442, 0.5707], ["Te", "4a", 0, 0.239, 0.2692], ["Te", "4a", 0, 0.3083, 0.9193], ["Te", "4a", 0, 0.3969, 0.5416]], "relaxed_in": "r²SCAN+rVV10", "starting_structure": "a guess, made by putting other elements into another crystal's structure, and relaxing or resizing it with learned potentials"}, "values": {"host_band_gap_eV": 1.24, "p_type_limit_above_valence_band_eV": null, "n_type_limit_below_conduction_band_eV": 0.2, "growth_for_these_limits": "the best for each doping"}, "ground_state": {"method": "r²SCAN+rVV10", "program": "our DFT code", "energy_above_hull_meV_per_atom": 8, "magnetic_order": "none"}, "notes_on_the_results": {"notes": ["The limits are from vacancies of Ga and Te; interstitial Ga and Te; the antisites Ga on Te and Te on Ga. Of the sites of Te, only three were calculated. Net charges are in brackets, with any spin. The elements' usual charges are no guide here, so each is taken with its electrons paired at growing charges of both signs, up to one that is too great for it, and beyond 4 only as far as its ions' full charges lead. Unpaired electrons are tried where one of those states has a level for them. A listed state needn't be the defect's stable one anywhere in the gap, and at a high charge may include carriers that the host traps beside it. A defect that rebuilds its bonds in a way that wasn't calculated may cost less, which would make a limit too hopeful. The supercell has 56 atoms, and its images lie 10.2 Å apart. There, at one mean-value k-point, away from Γ, VASP relaxed 124 defect structures with PBEsol, and then, with r²SCAN+rVV10, each defect's best at each charge that it held. A relaxation stops, often at its first step in the second functional, once it is predicted to gain under 4 meV more in the first or 8 meV in the second, and that gain is counted. One that runs out of steps may have up to 50 meV left. The size correction (after Kumagai and Oba) uses a static permittivity of 13 to 92 by axis.", "Aligned by the mean electrostatic potential, HSE06's valence-band top lies 0.12 eV below r²SCAN+rVV10's, and its conduction-band bottom 0.18 eV above r²SCAN+rVV10's, whose gap is 0.94 eV with the supercell's settings. These values leave out spin–orbit coupling, which narrows the ground state's gap by 0.06 eV. The chemical potentials are bounded by the crystal's competing phases, calculated in our DFT code with r²SCAN+rVV10 at 0 K. Any lower form of its own formula is ignored.", "p-type limit: not settled, since the whole cell rearranged around the Ga vacancy (3+) and one form of Ga on Te (3+), which might pin first. The structures that did settle put it at −0.16 eV or more, counted from the valence-band top into the gap. Only with the Fermi level at that value would interstitial Ga (3+) cost nothing. This is with chemical potentials, counted from the elements at 0 K, of −0.98 eV for Ga and 0.00 eV for Te, in equilibrium with elemental Te.", "In that growth, with the Fermi level at the valence-band top, the formation energies, in the order in which the donors would pin it, are 0.49 eV for interstitial Ga (3+), 0.75 eV for interstitial Te (4+), 0.80 eV for interstitial Te (3+, spin 1/2), 1.28 eV for Ga on Te (3+), 0.43 eV for Te on Ga (+), 0.93 eV for interstitial Ga (2+, spin 1/2), 0.99 eV for interstitial Te (2+), 0.51 eV for the Ga vacancy (+), 1.20 eV for the Te vacancy (2+), 1.05 eV for interstitial Ga (+) and 1.46 eV for Ga on Te (+). Interstitial Ga (3+) has 4 Te at 2.60 to 2.84 Å.", "n-type limit: 0.20 eV, counted from the conduction-band bottom into the gap. With the Fermi level there, the Ga vacancy (3−) costs nothing. By HSE06's edges that is too near the edge to tell whether n-type doping is hindered. This is in the growth that favours n-type doping most, with chemical potentials, counted from the elements at 0 K, of −0.92 eV for Ga and −0.03 eV for Te, in equilibrium with solid Ga₂Te₃ from the Materials Project.", "In that growth, with the Fermi level at the conduction-band bottom, the formation energies, in the order in which the acceptors would pin it, are −0.59 eV for the Ga vacancy (3−), −0.12 eV for the Ga vacancy (2−, spin 1/2), 0.78 eV for Te on Ga (3−), 0.55 eV for Te on Ga (2−, spin 1/2), 0.93 eV for Ga on Te (3−), 0.33 eV for Te on Ga (−), 1.02 eV for the Te vacancy (2−), 0.52 eV for the Ga vacancy (−), 1.43 eV for Ga on Te (2−, spin 1/2), 1.68 eV for interstitial Te (2−), 1.11 eV for the Te vacancy (−, spin 1/2), 1.43 eV for Ga on Te (−) and 3.09 eV for interstitial Ga (−). Where a defect costs more at a greater charge, by these energies it never takes that charge with the Fermi level in the gap. Around the Ga vacancy (3−), its 4 nearest Te (at first 2.57 to 2.69 Å away) move by up to 0.3 Å outwards and 0.1 Å inwards.", "The Te vacancy (4+), the Te vacancy (+), Ga on Te (5+), Te on Ga (3+) and Te on Ga (2+) are left out, since each doesn't hold that charge here, and takes electrons from the valence band or from distant atoms. The Te vacancy (4−), the Te vacancy (3−), interstitial Ga (3−), interstitial Ga (2−), interstitial Te (4−), interstitial Te (−), interstitial Te (3−), Te on Ga (5−) and Te on Ga (4−) are left out, since each doesn't hold that charge here, and gives electrons to the conduction band or to distant atoms. Whether a defect holds a charge was tested only in PBEsol or r²SCAN, so a state that is left out might be held with the Fermi level between r²SCAN's band edge and HSE06's. A hole or an electron in a wide orbital that is made of a band's own states is taken to move with that band's edge from r²SCAN to HSE06. The formation energies above include that change, which is 0.24 eV for interstitial Te (4+), 0.12 eV for interstitial Te (3+, spin 1/2), 0.37 eV for the Te vacancy (2−), 0.18 eV for the Te vacancy (−, spin 1/2), 0.37 eV for interstitial Ga (−), 0.18 eV for Ga on Te (2−, spin 1/2) and 0.37 eV for Te on Ga (3−).", "The remaining notes are on the crystal's structure and ground state.", "The crystal lies 8 meV per atom above another structure of this formula, one from the Materials Project in space group I4/m."]}, "run_times": {"this_property": ["Our DFT code, r²SCAN single point, 2 runs (14 atoms): 18 s (24 k-points) and 36 s (96 k-points) on 4 vCPUs (AMD EPYC).", "Our DFT code, r²SCAN single point with band energies, 2 runs (14 atoms, 24 k-points): 16 s (bands at 34 k-points) and 19 s (bands at 52 k-points) on 16 vCPUs (AMD EPYC).", "Our DFT code, HSE06 single point with band energies (14 atoms, 40 k-points, bands at 5 k-points): 3.9 min on 32 vCPUs (AMD EPYC).", "Our DFT code, r²SCAN single point with band energies (14 atoms, 81 k-points, bands at 4 k-points): 33 s on 4 vCPUs (AMD EPYC).", "Our DFT code, r²SCAN DFPT Γ-point phonons, permittivity and Born charges with their ground state (14 atoms, 81 k-points, 144-point k-mesh for the density and further k-points of its own for the field's response): 4.2 min on 16 vCPUs (AMD EPYC).", "pydefect, finite-size charge corrections, 150 runs: 2 to 5 s each on 4 vCPUs, summing to 7.4 min.", "Its runs, timed or not, include those on the perfect crystal, and any on an element, but not those behind its hull of competing phases."]}}